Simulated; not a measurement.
{"property": "formation energy and charge levels of a defect in a 2D semiconductor or insulator", "host": "monolayer MoSSe (Janus 2H)", "formula": "MoSSe", "defect": "N on a site of S", "symbol": "N_S", "series": ["Atoms on a site of S, in monolayer MoSSe, with what is put in changing", "Monolayers with N on the site of an anion, with the host changing"], "method": "Plane-wave PAW DFT in our DFT code, on a free-standing monolayer that repeats only in its plane, with no symmetry and no vibrations. r²SCAN+rVV10 made 59 rough relaxations in a cell of 48 sites at one k-point, from different sites, remade bonds, random moves and net spins, and from the lowest neutral shapes among 120 relaxations in the learned potential PET-MAD and in another. r²SCAN+rVV10 relaxed the lowest few at each charge in the main cell of 108 sites at Γ, and HSE06, which has no dispersion here, relaxed the lowest few of those, and each charge's shape at the next. r²SCAN+rVV10 also tried HSE06's lowest. rev-vdW-DF2 relaxed only r²SCAN+rVV10's lowest, or failing that HSE06's. Each of these three functionals has its own lattice, which is held. Forces were brought under 0.025 eV/Å. The charges from −2 to +2 were tried. The screened hybrid is a single point on HSE06's structure. It is r²SCAN with a share of exact exchange that follows the sheet's calculated screening, from 6% at short range to 100% at long range. Spin–orbit coupling is only in the values that name it, which are single points with any moment along the normal. Each listed charge's lowest state in the main cell was tested by our DFT code's search for lower electronic states. A charged cell is corrected to a lone defect by our own form of the dielectric-slab correction (after Komsa and others, Phys. Rev. X 4, 031044), with r²SCAN+rVV10's static polarisabilities and the far atoms' potentials.", "lab_check_and_known_error": "This kind missed its lab check for levels, sites and ionisation energies, and passed it for the type of doping. The levels were measured by tunnelling in Mo and W dichalcogenides on substrates, while these sheets are free, and are themselves uncertain by 0.1 to 0.35 eV. With spin–orbit shifts added, HSE06's one-electron levels missed 21 measured depths by 0.30 eV on average (14% of the gap, against a mark of 10%), mostly by being shallower, and ordered 87% of clearly different pairs rightly. Its charge transition levels missed 12 by 0.29 eV (15%), the screened hybrid's by 0.27 (14%), and both ordered only 55% rightly. HSE06 had the measured type of doping in 24 of 26 cases, and the site, shape or spin in 10 of 14, some of them measured on thicker crystals, and two hosts' ionisation energies missed by 3% on average. Before doubtful measurements were set aside those were 25 of 29, 10 of 15 and, for three hosts, 6%. No formation energy was checked against a measurement. In r²SCAN+rVV10, and mostly in Mo and W dichalcogenides, a cell about twice as large moved formation energies and levels by 0.02 eV on average (under 1% of the mean energy or gap), though a shallow carrier's can move by 0.2. In that functional VASP repeated 49 formation energies to 0.02 eV on average (0.7% of their mean size), and 99 levels to under 0.01 eV (0.3% of the gap). In 59 cases from across this kind, a search with three times the starts found an HSE06 state that was over 0.1 eV lower (4% of a typical gap) at 10 of 195 charges, by up to 0.85 eV, though at none in a Mo or W dichalcogenide.", "definitions": "A defect counts as named while its guests stay near their sites and no other atom leaves its own by most of a bond. Other defects of the same atoms, such as swaps, weren't searched in full. Charge transition levels are thermodynamic, between the lowest shapes and spins found at each charge, and include the weakly screened energy of charging a sheet in vacuum. Of the band gaps, only the screened hybrid's and G₀W₀'s have that energy too, so a level just beyond another method's edge (a negative depth) can be inside a free sheet's gap. The screened hybrid's depths can be a few tenths of an eV too large, as its gap is mostly wider than G₀W₀'s and lacks spin–orbit coupling. A substrate or a dielectric would narrow the gap, and make donors and acceptors shallower. A carrier spreads over the cell if its mean weight on the outer half of the atoms is over 60% of that on all. A charge that is only such a carrier isn't counted, and a method that doesn't hold a charge has no value for its levels. A defect that is positive at mid-gap acts as a donor, and one that is negative as an acceptor, while a neutral one may still be a deep trap. There two charges are given where a level lies within 0.1 eV, and a neutral defect's spread carrier counts as given up. The screening length is 2π times the in-plane polarisability. One-electron levels are Kohn–Sham eigenvalues above that method's valence band, aligned by the far atoms with no charge correction. They're among the ten bands on either side of the last filled one, less those that spread over the cell. Without spin or spin–orbit coupling each holds two electrons. HSE06's solid reservoirs have r²SCAN+rVV10's cells, which are scaled to its own minimum unless they hold layers, chains or molecules. In a limit that is rich in one of the host's elements, the monolayer sets the other's, and no further compound is considered. A method in which the monolayer is unstable against its elements has no such limits. Heights count from the bent sheet, and nearest atoms are in Å from the defect's middle, with z along the normal. Moments are Hirshfeld's. A small v is a vacancy.", "notes": ["At the charge +2, r²SCAN+rVV10 didn't hold a further hole at the defect.", "At the charge -2, r²SCAN+rVV10 didn't hold a further electron at the defect.", "In HSE06 the charge +1 is stable over less than 0.15 eV, which is within the method's error."], "host_values": {"vacuum": "Energies count from the mean of the two faces' vacuum levels. In HSE06 that of the S face, at positive z, lies 0.78 eV above the Se face's.", "lattice_constants_Å": {"HSE06": [3.215], "r²SCAN+rVV10": [3.237], "rev-vdW-DF2": [3.236]}, "bonds_in_HSE06_Å": {"Mo–S": [2.4], "Mo–Se": [2.5]}, "band_gap_eV": {"HSE06": 2.1, "screened hybrid": 2.59, "r²SCAN+rVV10": 1.67, "rev-vdW-DF2": 1.61, "r²SCAN+rVV10 with spin–orbit coupling": 1.6, "G₀W₀ from r²SCAN, on HSE06's structure": 2.33}, "valence_band_from_the_vacuum_eV": {"HSE06": -6.07, "screened hybrid": -6.33, "r²SCAN+rVV10": -5.88, "rev-vdW-DF2": -5.86, "r²SCAN+rVV10 with spin–orbit coupling": -5.82}, "static_screening_length_in_r²SCAN+rVV10_Å": 46.3, "formation_energy_eV_per_formula_unit": {"HSE06": -2.58, "r²SCAN+rVV10": -2.38, "rev-vdW-DF2": -2.23}}, "formation_energy_when_neutral_eV": {"from N₂ gas and α-S": {"HSE06": 2.33, "r²SCAN+rVV10": 1.95, "rev-vdW-DF2": 1.87}}, "charge_with_the_Fermi_level_at_mid_gap": {"HSE06": "0 or -1", "screened hybrid": "0 or -1", "r²SCAN+rVV10": "0 or -1", "rev-vdW-DF2": "0 or -1"}, "charges_stable_within_the_gap": {"HSE06": [1, 0, -1], "screened hybrid": [1, 0, -1]}, "charge_transition_levels": [{"transition": "(+1/0)", "from_the_vacuum_eV": {"HSE06": -6.01, "screened hybrid": -5.99, "r²SCAN+rVV10": -5.9, "rev-vdW-DF2": -5.89, "r²SCAN+rVV10 with spin–orbit coupling": -5.89}, "above_the_valence_band_eV": {"HSE06": 0.06, "screened hybrid": 0.35, "r²SCAN+rVV10": -0.02, "rev-vdW-DF2": -0.03, "r²SCAN+rVV10 with spin–orbit coupling": -0.08}, "below_the_conduction_band_eV": {"HSE06": 2.05, "screened hybrid": 2.25, "r²SCAN+rVV10": 1.69, "rev-vdW-DF2": 1.64, "r²SCAN+rVV10 with spin–orbit coupling": 1.67}}, {"transition": "(0/-1)", "from_the_vacuum_eV": {"HSE06": -4.96, "screened hybrid": -4.97, "r²SCAN+rVV10": -4.95, "rev-vdW-DF2": -4.99, "r²SCAN+rVV10 with spin–orbit coupling": -4.95}, "above_the_valence_band_eV": {"HSE06": 1.1, "screened hybrid": 1.36, "r²SCAN+rVV10": 0.93, "rev-vdW-DF2": 0.87, "r²SCAN+rVV10 with spin–orbit coupling": 0.86}, "below_the_conduction_band_eV": {"HSE06": 1.0, "screened hybrid": 1.23, "r²SCAN+rVV10": 0.74, "rev-vdW-DF2": 0.75, "r²SCAN+rVV10 with spin–orbit coupling": 0.73}}], "agreement_of_the_methods": "HSE06, r²SCAN+rVV10 and rev-vdW-DF2 agree on the sign of the formation energy from the elements, and span 0.46 eV, or 20% of the largest. HSE06, screened hybrid, r²SCAN+rVV10 and rev-vdW-DF2 agree on its charge at mid-gap, though a level lies close to there. From the vacuum, the 4 functionals' (+1/0) levels span 0.12 eV, or 6% of HSE06's gap. From the vacuum, the 4 functionals' (0/-1) levels span 0.04 eV, or 2% of HSE06's gap.", "states": [{"charge": 1, "method": "HSE06", "net_spin_μB": 0, "structure": "One N lies 0.67 Å inwards from a site of S, with 3 Mo at 1.97 Å.", "Bader_charges_e": ["N -1.13"], "one_electron_levels_in_the_gap_eV": {"HSE06": ["0.61: empty, 48% on Mo, 23% on S, 15% on N, 14% on Se"], "r²SCAN+rVV10 with spin–orbit coupling": ["0.29 (×2): empty"]}, "charge_correction_eV": 0.73, "nearest_atoms": ["N 0.00 0.00 0.89", "Mo 0.00 -1.76 0.02", "Mo 1.53 0.88 0.02", "Mo -1.53 0.88 0.02", "Se 0.00 0.00 -1.82", "S -1.58 2.75 1.56", "S 1.59 -2.74 1.56", "S -3.17 -0.01 1.56", "S 3.17 -0.01 1.56", "S 1.58 2.75 1.56", "S -1.59 -2.75 1.56", "Mo 3.22 -1.86 0.06", "Mo 0.00 3.72 0.06", "Mo -3.22 -1.86 0.06"]}, {"charge": 0, "method": "HSE06", "net_spin_μB": 1, "structure": "One N lies 0.63 Å inwards from a site of S, with 3 Mo at 1.99 Å.", "largest_moments_μB": ["N 0.33", "Mo 0.07", "Mo 0.07", "Mo 0.07", "Mo 0.07", "Mo 0.07", "Mo 0.07"], "Bader_charges_e": ["N -1.12"], "one_electron_levels_in_the_gap_eV": {"HSE06": ["0.19: up, filled, 52% on Mo, 25% on S, 11% on N, 11% on Se", "1.00: down, empty, 44% on Mo, 21% on S, 20% on N, 15% on Se"], "r²SCAN+rVV10 with spin–orbit coupling": ["0.22: filled", "0.56: empty"]}, "nearest_atoms": ["N 0.00 0.00 0.92", "Mo 0.00 -1.76 -0.01", "Mo -1.53 0.88 -0.01", "Mo 1.53 0.88 -0.01", "Se 0.00 0.00 -1.83", "S -1.58 2.73 1.55", "S 1.58 -2.73 1.55", "S 3.15 0.00 1.55", "S 1.58 2.73 1.55", "S -3.15 0.00 1.55", "S -1.58 -2.73 1.55", "Mo -3.21 -1.85 0.05", "Mo 3.21 -1.85 0.05", "Mo 0.00 3.71 0.05"]}, {"charge": -1, "method": "HSE06", "net_spin_μB": 0, "structure": "One N lies 0.58 Å inwards from a site of S, with 3 Mo at 1.99 Å.", "Bader_charges_e": ["N -1.19"], "one_electron_levels_in_the_gap_eV": {"HSE06": ["0.55: filled, 48% on Mo, 22% on S, 17% on N, 13% on Se"], "r²SCAN+rVV10 with spin–orbit coupling": ["0.50 (×2): filled"]}, "charge_correction_eV": 0.75, "nearest_atoms": ["N 0.00 0.00 0.96", "Mo 0.00 -1.74 -0.02", "Mo -1.50 0.87 -0.02", "Mo 1.50 0.87 -0.02", "Se 0.00 0.00 -1.86", "S -1.58 2.71 1.54", "S 1.56 -2.72 1.54", "S 3.14 0.01 1.54", "S 1.58 2.71 1.54", "S -3.14 0.01 1.54", "S -1.56 -2.72 1.54", "Mo 0.00 3.69 0.04", "Mo -3.20 -1.85 0.04", "Mo 3.20 -1.85 0.04"]}], "run_times": ["r²SCAN+rVV10 single point in our DFT code (48 atoms): 18 s on 4 vCPUs (AMD EPYC).", "r²SCAN+rVV10 rough relaxations of the search, up to eight in turn, in our DFT code, 14 runs (48 atoms): 25 to 2,706 s each on 4 vCPUs (AMD EPYC, Intel Xeon).", "relaxations with a learned potential, and not DFT (48 atoms): 7 s on one shared H100.", "relaxations with the learned potential PET-MAD, and not DFT (48 atoms): 157 s on 16 vCPUs (AMD EPYC).", "r²SCAN+rVV10 single point in our DFT code, 5 runs (108 atoms): 34 to 64 s each on 16 vCPUs (AMD EPYC, Intel Xeon).", "r²SCAN+rVV10 relaxation in our DFT code, 6 runs (108 atoms): 65 to 318 s each on 16 vCPUs (AMD EPYC).", "HSE06 single point in our DFT code (108 atoms): 14 s on one H200.", "HSE06 relaxation in our DFT code, 3 runs (108 atoms): 13 to 17 s each on one H200.", "HSE06 search for a lower electronic state in our DFT code, in which at least one calculation stopped for want of memory, 2 runs (108 atoms): 1,685 to 1,871 s each on 16 vCPUs (AMD EPYC, Intel Xeon).", "HSE06 search for a lower electronic state in our DFT code, 2 runs (108 atoms): 52 to 55 s each on one H200.", "r²SCAN+rVV10 search for a lower electronic state in our DFT code, 3 runs (108 atoms): 207 to 589 s each on 16 vCPUs (AMD EPYC, Intel Xeon).", "screened hybrid single point in our DFT code (108 atoms): 28 s on one H200.", "screened hybrid single point with a search for a lower electronic state in our DFT code, 3 runs (108 atoms): 42 to 92 s each on one H200.", "rev-vdW-DF2 single point in our DFT code (108 atoms): 40 s on 16 vCPUs (AMD EPYC).", "rev-vdW-DF2 relaxation with a search for a lower electronic state in our DFT code, 3 runs (108 atoms): 107 to 194 s each on 16 vCPUs (AMD EPYC, Intel Xeon).", "r²SCAN+rVV10 spin–orbit single point in our DFT code (108 atoms): 14 s on one H200.", "r²SCAN+rVV10 spin–orbit single point with a search for a lower electronic state in our DFT code, 3 runs (108 atoms): 18 to 33 s each on one H200.", "HSE06 search for a lower electronic state in our DFT code (108 atoms): 1,933 s on 16 vCPUs (Intel Xeon)."]}